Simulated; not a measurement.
{"material": "amorphous SiO₂/largely crystalline HfO₂ with an oxide layer of 75% Ge and 25% Ti", "family": "dipole layers between amorphous silica and largely crystalline hafnia", "design": {"dopant": "Ge", "codopant": "Ti", "share": 25}, "added_cations_1e14_per_cm2": {"Ge": 5.44, "Ti": 1.81}, "method": "Learned potentials made this structure. NEP89 quenched the two films, and PET-MAD relaxed them, and then, with every mass set to 25 u, melted the middle of the stack at 5000 K, held it at 3200 K for 4.5 ps, cooled it to 1400 K in 9 ps and then to 100 K, and relaxed it. r²SCAN at 500 eV (PAW, Γ point, dipole correction) then relaxed it for up to 12 steps, towards 0.12 eV/Å. Atoms tagged 0 stayed where the potentials put them, and those tagged 2 moved as one body. The undoped stacks' and crystalline oxides' values were calculated beforehand in the DFT code, with the same PAW files. A threshold shift is the vacuum step of a blank, which is the same stack with a layer of HfO₂, less this stack's.", "check_against_measurements": "This method missed its check: for six elements, differences between mean shifts were 0.32 V off, where 0.25 was allowed and predicting no change gives 0.44. That supports a large change's direction, and not its size. The other quantities are unchecked. No measured shift was compared for Ge. Measured with Ti alone, in other stacks: about +0.25 V for 1 nm of its oxide (Maeng et al., Applied Physics Letters 96, 082905, 2010).", "limits": "There is no silicon channel, gate metal or fixed charge, and the layer was put at the interface by hand. The potentials have no explicit long-range electrostatics. PET-MAD's energies favour large dipoles more than r²SCAN's do, so it probably exaggerates differences between layers. The slab's free faces can set its gap. The melt's height is fixed by an assumed volume for each oxide, which the added thickness mostly repeats.", "note": "This is one small glass. Its step scatters from glass to glass by 0.6 to 1.2 V, depending on the layer, so only the mean of many is a prediction. A state's shares are as the DFT code divides it among the atoms, and another division would give other shares.", "zero_of_the_shifts": "The blank only adds HfO₂ to HfO₂, which should shift nothing, yet its vacuum step lies 0.26 ± 0.05 V from that of the stack with no layer, for an unknown cause. So the zero of these shifts is unsure by about that much, and those from the blank were mostly more negative than the measured ones. This layer's mean shift is negative from the blank and positive from the stack with no layer, so the calculation doesn't show which way it moves a threshold.", "threshold_shift_of_all_cells_V": {"mean": -0.03, "standard_error": 0.064, "cells": 124, "mean_from_the_stack_with_no_layer": 0.237}, "r2SCAN": {"vacuum_step_hafnia_less_silica_eV": -1.07, "slab_gap_eV": 3.298, "highest_filled_state_shares": {"O": 0.95, "Si": 0.0, "Hf": 0.04, "Ge": 0.0, "Ti": 0.0}, "lowest_empty_state_shares": {"O": 0.23, "Si": 0.01, "Hf": 0.01, "Ge": 0.02, "Ti": 0.73}, "threshold_shift_V": 0.186, "largest_force_left_eV_per_angstrom": 0.107, "dopants": {"Ge": {"effective_coordination_number": 4.12, "oxygen_bond_angstrom": 1.766, "share_of_its_oxygens_on_Si": 0.05, "share_of_its_oxygens_on_Hf": 0.62}, "Ti": {"effective_coordination_number": 3.69, "oxygen_bond_angstrom": 1.81, "share_of_its_oxygens_on_Si": 0.29, "share_of_its_oxygens_on_Hf": 0.29}}, "Si_O_Si_bridges": 46, "oxygens_on_one_Si": 4, "O_O_bonds": 0}, "structure_from_the_learned_potentials": {"cell_angstrom": [10.5, 10.5, 29.0], "elements": "O Si O O O O Si O O O Si O O Si O O Si Si Si O O Si O O O Si Si O Si O O O Si O O Si Si O O Si O Si O Si O O O O Si Si O O Si O O Si O O Si O O O O O O O Si O O O Si O O O Hf O O O O O Hf O O Hf O O Hf O O O Hf O O O Hf O O O Hf O Hf O O O O O O O O O O O Hf O O Hf Hf Hf O O Hf O O Hf Hf Hf Hf Hf Hf Hf O O O Hf Hf Hf O O O O O O Hf O O Ge O O O Ti Ge O O Ge O O O O O O Ge Ge Ti Ge O O O O", "tags": "010010001011001101110100101100110100100110001000000100100001011101101111112212221112112212212112212111222112122222112122222121222111111121111212111111111111111111111111", "positions_angstrom": [[7.891, 5.193, 6.373], [9.339, 1.707, 10.502], [6.822, 0.282, 8.103], [1.609, 0.13, 8.054], [2.205, 1.318, 10.145], [0.536, 1.276, 5.932], [8.693, 3.921, 7.037], [8.406, 7.182, 8.074], [0.655, 6.254, 13.508], [0.491, 7.145, 7.967], [9.083, 4.556, 10.148], [7.842, 1.754, 9.909], [2.058, 3.404, 5.423], [9.74, 7.282, 9.013], [9.807, 6.02, 10.111], [6.864, 8.836, 10.026], [4.563, 2.6, 8.312], [1.282, 7.732, 13.261], [3.743, 4.082, 10.92], [7.601, 4.573, 10.751], [5.439, 8.671, 7.806], [9.55, 9.264, 11.499], [3.94, 5.146, 5.284], [1.858, 6.798, 5.694], [3.087, 5.197, 9.929], [4.308, 0.776, 5.983], [6.289, 5.478, 10.728], [0.241, 8.665, 12.42], [6.03, 9.64, 8.957], [7.02, 7.79, 5.9], [2.74, 7.482, 12.541], [4.188, 1.255, 12.035], [7.302, 1.797, 8.369], [9.719, 8.606, 9.988], [4.41, 7.724, 5.539], [0.564, 7.515, 6.37], [6.709, 8.338, 11.56], [9.622, 7.086, 5.742], [4.414, 2.258, 5.234], [3.554, 0.526, 10.708], [9.596, 0.421, 11.465], [1.221, 1.483, 8.856], [6.127, 2.892, 8.41], [3.434, 6.524, 6.02], [5.139, 4.669, 11.489], [3.928, 3.719, 7.357], [5.436, 10.142, 5.626], [4.317, 1.161, 7.575], [8.194, 6.815, 6.494], [3.628, 3.622, 5.768], [8.135, 2.38, 7.085], [1.57, 8.378, 14.722], [0.884, 2.815, 6.352], [3.536, 6.479, 7.63], [10.176, 1.42, 9.162], [1.424, 10.497, 6.432], [8.848, 4.271, 8.598], [2.868, 0.084, 5.695], [5.616, 8.594, 6.19], [9.76, 3.255, 10.926], [0.703, 9.109, 6.113], [6.768, 6.743, 11.594], [2.968, 3.825, 12.331], [4.816, 10.475, 9.789], [10.112, 3.799, 6.264], [4.072, 2.841, 9.86], [4.014, 6.309, 9.162], [1.507, 2.741, 7.869], [5.606, 5.877, 9.285], [8.096, 8.902, 12.202], [3.706, 8.334, 11.547], [3.883, 7.633, 10.092], [0.624, 3.815, 14.16], [2.964, 8.712, 19.802], [10.046, 0.664, 22.236], [8.299, 10.048, 21.949], [9.884, 0.975, 20.123], [6.547, 9.726, 23.761], [8.297, 7.325, 21.757], [8.294, 2.075, 21.75], [9.806, 5.14, 18.267], [6.5, 3.446, 19.986], [9.104, 1.544, 17.737], [4.796, 8.579, 23.338], [9.976, 6.187, 20.081], [8.149, 9.338, 18.496], [1.295, 8.581, 23.342], [1.295, 4.802, 21.952], [10.23, 3.496, 19.5], [4.795, 10.049, 21.946], [8.295, 3.326, 23.336], [8.13, 3.905, 18.224], [8.296, 4.8, 21.95], [2.876, 9.688, 11.322], [8.324, 7.674, 19.703], [3.047, 2.034, 23.705], [3.05, 7.285, 23.714], [8.148, 6.392, 18.156], [6.546, 5.914, 22.241], [3.172, 0.948, 20.052], [9.99, 10.2, 18.339], [9.982, 4.008, 16.472], [4.794, 4.801, 21.95], [6.542, 7.286, 23.709], [6.545, 2.034, 23.703], [6.479, 8.667, 20.045], [5.963, 3.105, 13.511], [4.792, 7.326, 21.754], [3.108, 6.21, 20.129], [4.794, 2.075, 21.75], [10.042, 2.032, 23.708], [1.295, 10.05, 21.949], [3.045, 0.664, 22.235], [1.292, 7.328, 21.759], [10.112, 9.438, 16.521], [8.356, 2.41, 19.603], [8.297, 8.578, 23.34], [3.11, 4.858, 17.776], [3.044, 9.727, 23.762], [1.292, 2.077, 21.752], [4.794, 3.326, 23.336], [10.047, 9.725, 23.765], [10.043, 7.283, 23.718], [1.431, 7.332, 19.603], [10.045, 5.916, 22.243], [1.371, 2.283, 19.61], [1.294, 3.328, 23.338], [6.548, 0.663, 22.234], [3.044, 5.916, 22.242], [3.105, 10.158, 18.298], [4.506, 1.346, 17.917], [2.926, 3.548, 19.719], [10.258, 8.614, 19.581], [6.449, 4.984, 18.57], [4.709, 7.573, 19.647], [4.677, 2.478, 19.659], [6.545, 4.474, 23.763], [6.484, 6.183, 20.146], [7.988, 4.919, 14.564], [1.319, 5.705, 18.288], [10.321, 6.643, 16.259], [10.045, 4.473, 23.766], [9.936, 5.289, 14.828], [3.044, 4.474, 23.765], [4.944, 9.219, 18.245], [7.164, 3.393, 14.743], [6.617, 0.91, 19.865], [5.119, 0.929, 14.902], [4.755, 6.294, 18.046], [2.296, 4.278, 14.1], [2.103, 1.743, 16.137], [0.47, 1.462, 15.602], [5.215, 8.685, 12.136], [0.758, 8.187, 16.25], [2.086, 2.962, 17.424], [6.796, 0.344, 17.125], [1.83, 8.337, 17.659], [4.832, 3.842, 18.134], [2.97, 2.539, 14.704], [1.281, 0.653, 18.398], [5.621, 1.428, 16.523], [6.511, 9.996, 18.72], [4.506, 2.018, 13.616], [9.576, 2.284, 16.207], [6.241, 3.091, 16.23], [2.795, 5.035, 15.691], [8.437, 2.181, 14.883], [2.845, 0.207, 16.331]]}, "structure_after_r2SCAN": {"cell_angstrom": [10.5, 10.5, 29.0], "elements": "O Si O O O O Si O O O Si O O Si O O Si Si Si O O Si O O O Si Si O Si O O O Si O O Si Si O O Si O Si O Si O O O O Si Si O O Si O O Si O O Si O O O O O O O Si O O O Si O O O Hf O O O O O Hf O O Hf O O Hf O O O Hf O O O Hf O O O Hf O Hf O O O O O O O O O O O Hf O O Hf Hf Hf O O Hf O O Hf Hf Hf Hf Hf Hf Hf O O O Hf Hf Hf O O O O O O Hf O O Ge O O O Ti Ge O O Ge O O O O O O Ge Ge Ti Ge O O O O", "tags": "010010001011001101110100101100110100100110001000000100100001011101101111112212221112112212212112212111222112122222112122222121222111111121111212111111111111111111111111", "positions_angstrom": [[7.891, 5.193, 6.373], [9.326, 1.738, 10.493], [6.822, 0.282, 8.103], [1.609, 0.13, 8.054], [2.199, 1.303, 10.136], [0.536, 1.276, 5.932], [8.693, 3.921, 7.037], [8.406, 7.182, 8.074], [0.086, 6.403, 13.162], [0.491, 7.145, 7.967], [9.098, 4.567, 10.142], [7.835, 1.792, 9.9], [2.058, 3.404, 5.423], [9.74, 7.282, 9.013], [9.826, 6.023, 10.096], [6.841, 8.866, 10.054], [4.563, 2.6, 8.312], [1.089, 7.66, 13.056], [3.809, 4.018, 10.931], [7.619, 4.565, 10.747], [5.439, 8.671, 7.806], [9.473, 9.307, 11.477], [3.94, 5.146, 5.284], [1.858, 6.798, 5.694], [3.103, 5.112, 9.941], [4.308, 0.776, 5.983], [6.31, 5.47, 10.699], [0.244, 8.855, 12.356], [6.03, 9.64, 8.957], [7.02, 7.79, 5.9], [2.543, 7.322, 12.338], [4.161, 1.045, 11.931], [7.302, 1.797, 8.369], [9.662, 8.613, 9.976], [4.41, 7.724, 5.539], [0.564, 7.515, 6.37], [6.652, 8.331, 11.573], [9.622, 7.086, 5.742], [4.414, 2.258, 5.234], [3.487, 0.388, 10.617], [9.505, 0.454, 11.45], [1.221, 1.483, 8.856], [6.127, 2.892, 8.41], [3.434, 6.524, 6.02], [5.152, 4.715, 11.498], [3.928, 3.719, 7.357], [5.436, 10.142, 5.626], [4.317, 1.161, 7.575], [8.194, 6.815, 6.494], [3.628, 3.622, 5.768], [8.135, 2.38, 7.085], [1.568, 8.051, 14.557], [0.884, 2.815, 6.352], [3.536, 6.479, 7.63], [10.176, 1.432, 9.162], [1.424, 10.497, 6.432], [8.848, 4.271, 8.598], [2.868, 0.084, 5.695], [5.616, 8.594, 6.19], [9.778, 3.272, 10.92], [0.703, 9.109, 6.113], [6.794, 6.746, 11.537], [3.138, 3.603, 12.356], [4.762, 10.405, 9.715], [10.112, 3.799, 6.264], [4.114, 2.796, 9.868], [4.021, 6.218, 9.142], [1.507, 2.741, 7.869], [5.618, 5.8, 9.242], [8.039, 8.914, 12.213], [3.615, 8.21, 11.483], [3.903, 7.549, 10.042], [0.73, 3.946, 13.949], [2.866, 8.437, 19.565], [9.933, 0.403, 21.957], [8.185, 9.787, 21.67], [9.765, 0.719, 19.84], [6.433, 9.465, 23.482], [8.184, 7.063, 21.478], [8.18, 1.813, 21.471], [9.696, 4.893, 17.963], [6.418, 3.19, 19.73], [9.017, 1.312, 17.443], [4.682, 8.317, 23.059], [9.838, 5.939, 19.81], [8.033, 9.066, 18.212], [1.181, 8.319, 23.063], [1.181, 4.54, 21.673], [10.12, 3.249, 19.235], [4.682, 9.788, 21.668], [8.182, 3.064, 23.057], [8.031, 3.647, 17.949], [8.183, 4.538, 21.671], [2.785, 9.553, 11.182], [8.207, 7.403, 19.426], [2.933, 1.772, 23.426], [2.937, 7.023, 23.435], [8.035, 6.141, 17.869], [6.432, 5.652, 21.962], [3.065, 0.679, 19.776], [9.853, 9.962, 18.05], [9.837, 3.8, 16.155], [4.68, 4.54, 21.672], [6.429, 7.024, 23.43], [6.431, 1.772, 23.425], [6.38, 8.429, 19.795], [5.897, 2.873, 13.26], [4.678, 7.064, 21.475], [3.012, 5.91, 19.778], [4.68, 1.814, 21.471], [9.928, 1.771, 23.43], [1.182, 9.789, 21.67], [2.932, 0.403, 21.956], [1.179, 7.066, 21.48], [10.039, 9.214, 16.235], [8.27, 2.18, 19.336], [8.184, 8.316, 23.061], [3.044, 4.677, 17.809], [2.931, 9.465, 23.483], [1.178, 1.816, 21.473], [4.681, 3.064, 23.057], [9.934, 9.463, 23.486], [9.929, 7.021, 23.439], [1.287, 7.098, 19.337], [9.932, 5.654, 21.965], [1.258, 2.03, 19.327], [1.18, 3.066, 23.059], [6.434, 0.401, 21.955], [2.931, 5.654, 21.964], [2.992, 9.883, 18.046], [4.378, 1.094, 17.631], [2.842, 3.278, 19.54], [10.138, 8.363, 19.284], [6.36, 4.716, 18.304], [4.629, 7.344, 19.387], [4.599, 2.192, 19.398], [6.431, 4.212, 23.484], [6.401, 5.936, 19.874], [7.864, 4.7, 14.302], [1.171, 5.474, 18.054], [10.223, 6.407, 16.045], [9.931, 4.212, 23.487], [9.794, 5.188, 14.52], [2.93, 4.212, 23.486], [4.84, 8.962, 17.983], [7.08, 3.166, 14.496], [6.476, 0.657, 19.59], [5.018, 0.681, 14.674], [4.694, 6.052, 17.82], [2.444, 4.092, 14.143], [1.977, 1.49, 15.998], [0.397, 1.317, 15.282], [5.113, 8.576, 12.117], [0.668, 7.939, 16.028], [1.917, 2.71, 17.287], [6.7, 0.109, 16.874], [1.735, 8.078, 17.432], [4.735, 3.574, 17.914], [2.936, 2.339, 14.672], [1.164, 0.375, 18.144], [5.527, 1.194, 16.271], [6.407, 9.744, 18.447], [4.412, 1.855, 13.458], [9.479, 2.076, 15.916], [6.152, 2.86, 15.984], [2.86, 4.88, 15.674], [8.339, 1.94, 14.594], [2.681, -0.076, 16.092]]}, "run_times": ["melt and quench of 2 cells with the learned potential PET-MAD, 64 runs (168 atoms): 2,478 to 6,967 s each on 4 vCPUs (AMD EPYC, Intel Xeon).", "r²SCAN relaxation, 127 runs (168 atoms): 91 to 1,007 s each on 16 vCPUs (AMD EPYC, Intel Xeon).", "HSE06 single point, 4 runs (168 atoms): 656 to 1,028 s each on 16 vCPUs (AMD EPYC, Intel Xeon)."]}